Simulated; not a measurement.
{"formula": "LiCuNpO4", "space_group": "Imma", "property": "Mössbauer parameters", "of": {"nucleus": "237Np"}, "method": {"name": "r²SCAN", "program": "dft", "known_error": "In our tests its isomer shifts missed 6 measured ones by 6 mm/s on average, of a range of 92."}, "notes": ["The parameters are for atoms at rest. They are calculated with harder PAW data than usual. Velocities are for the γ ray of 59.54 keV. They are calculated without the U, on the structure and in the magnetic order that r²SCAN+U gave. The coupling is eQVzz, for the ground level's tabulated quadrupole moment Q of +3886 mb (Stone, IAEA, INDC(NDS)-0833, 2021).", "The isomer shift is against NpAl₂, from the density at the nucleus by a straight line that is fitted to the measured shifts of 6 sites. So few sites, of which only one is in a metal, make the known error itself unsure. The one of Np(VI) was missed by 16 mm/s when it was left out of the fit. We haven't compared this nucleus's calculated couplings with measured ones.", "Spin–orbit coupling is left out, which can move the gradients at and beside Np. In our tests it moved some heavy elements' by next to nothing, and Bi's in Bi₂Se₃ by over half.", "The gradients are those of the magnetic state, whose order, uneven filling of the orbitals or slight distortion can give a site a gradient or an asymmetry that the structure's symmetry forbids.", "The remaining notes are on the crystal's structure and ground state.", "r²SCAN binds monovalent Cu in oxides too weakly against divalent Cu and the metal, by about 0.1 eV for each Cu atom in our test against measurement. So it makes Cu₂O unstable against CuO and Cu, though the real one is stable.", "The ground state's moments on neptunium are the spins alone, without the orbital moments that spin–orbit coupling brings. The real moments on neptunium, and their order, may be quite different, or they may vanish.", "r²SCAN+U can choose the wrong magnetic order, or give one to a crystal that really has none."], "caution": "The crystal's structure or ground state is in some doubt; see the notes after the results.", "values": {"sites": {"Np": {"isomer_shift_mm_per_s": -46, "quadrupole_coupling_mm_per_s": null}}}, "structure": {"cell": {"a": 6.174, "b": 7.25, "c": 7.982}, "sites": [["Li", "4e", 0, 0.25, 0.6114], ["Cu", "4c", 0.25, 0.25, 0.25], ["Np", "4a", 0, 0, 0], ["O", "8h", 0, 0.0377, 0.7714], ["O", "8i", 0.2212, 0.25, 0.0196]], "relaxed_in": "r²SCAN+U (U = 1 eV on Np)", "starting_structure": "a calculated one from the Alexandria database"}, "ground_state": {"method": "r²SCAN+U", "program": "dft", "energy_above_hull_meV_per_atom": 145, "magnetic_order": "ferromagnetic", "kind_of_order_is_decided_in_this_method": false}, "notes_on_the_results": {"notes": ["At Np the calculation gives a quadrupole coupling eQVzz of −163.22 mm/s, from Vzz = −83.4 along b and η = 0.44, with Vzz in 10²¹ V/m².", "No quadrupole coupling is given as a value, since the f shell may be partly filled, and this calculation can't be relied on for which of its orbitals are filled.", "No hyperfine field is given, since at Np it usually comes mostly from the 5f electrons' orbital moment, which needs spin–orbit coupling.", "The remaining notes are on the crystal's structure and ground state.", "The magnetic order is undecided, since the lowest states are too close to rank with confidence.", "The electrons with a U may settle in several states, and this is the lowest that a search found in this cell.", "The crystal comes out as a metal with its U, which suits insulators: a U favours moments, and an order of charges or orbitals that would open a gap can be missed.", "Spin–orbit coupling takes the ground state's density of states at the Fermi level from 0.04 to 0.14 per eV per atom."]}, "run_times": {"this_property": ["r²SCAN single point (14 atoms, 4×4×4 k-mesh, spin-polarised): 53 s on 4 vCPUs (Intel Xeon).", "r²SCAN single point (14 atoms, 8×8×8 k-mesh, spin-polarised): 38 s on 16 vCPUs (Intel Xeon).", "r²SCAN single point with electric field gradients, 2 runs (14 atoms, spin-polarised, 800 eV cutoff): 78 s (8×8×8 k-mesh) and 5.6 min (1,152 k-points) on 16 vCPUs (Intel Xeon).", "Together these used 2.1 vCPU-hours."]}}